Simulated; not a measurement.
{"property": "capture of carriers at a defect's level", "host": "rutile SnO₂", "formula": "SnO2", "space_group": "P4_2/mnm", "defect": "Os on a site of Sn", "symbol": "Os_Sn", "level": "(+2/+1)", "method": "Every value is calculated by DFT, and not measured, in our plane-wave PAW DFT code. Each is under its method's name: the screened hybrid HSE06; DD-r²SCAN, which is r²SCAN with a share of 1/ε∞ = 0.243 of unscreened exact exchange; the middle-range hybrid HISS; or plain r²SCAN, whose gap is too narrow. The cell has 120 sites, on r²SCAN's lattice, with one mean-value k-point and smooth cutoffs centred on 510 eV (HSE06 and HISS) and 540 eV (DD-r²SCAN and r²SCAN). Each charge's start came from a search of many sites, shapes and spins in r²SCAN and HSE06. HSE06 relaxed those starts. To find two states that a downhill path joins, one charge's structure is then given the other charge and relaxed. Each method relaxed both states at those spins, and followed each along the line through the minima, with closed shells kept unpolarised. Lower electronic states were searched for at both minima's structures, and not at the other points. The points take a looser SCF tolerance than the default, which moved a test's energy by under 0.2 meV. Where the carrier leaves its orbital on the defect, the difference of the two curves is extended as a straight line. Levels have Kumagai and Oba's correction (Phys. Rev. B 89, 195205), and count from that method's own band edges. The ions beyond the cell are added, as a second vibration that a point charge displaces, to the relaxation energies, Huang–Rhys factors, light, barriers and cross-sections. Cross-sections follow Alkauskas, Yan and Van de Walle (Phys. Rev. B 90, 075202), on each method's anharmonic curves. All take HSE06's electron–phonon coupling with the bands within 26 meV of the edge, uncorrected for the cell's charge, and a point charge's Sommerfeld factor at HSE06's harmonic mean mass. That analysis is by our own code. There is no spin–orbit coupling, dispersion term, vibrational entropy or narrowing of the gap by vibrations.", "lab_check": {"result": "This kind missed most of the marks that were set before it was compared with measurements. Only its levels passed. The figures are HSE06's, mostly for Si, Ge and GaN, and no gate oxide or silicon nitride was checked.", "levels": "Passed in HSE06 and DD-r²SCAN, and missed in the other two. 55 of 57 were found, and missed by 0.13 eV on average (10% of the gap), and by up to 0.67. DD-r²SCAN's missed by 0.13, HISS's by 0.18 and r²SCAN's by 0.28. Differences within a host missed by 0.14 eV, which is 90% of their mean size, though those over 0.2 eV had the right sign in 93% of pairs. The only three in oxides (Ga₂O₃ and ZnO) were all about 0.4 eV too shallow (34 to 71% of their depth). HSE06's gaps of GaN and AlN are 8% too narrow, and the other hybrids' 5 to 16% too wide. Oxides' gaps may be further off.", "relaxation_energies": "Missed. 20 were too large by 0.17 eV on average (53% of the measured mean), as an offset and not a factor, and the other hybrids' were larger still. In GaN about 0.07 eV of that comes from how the measured ones are defined. Changes within a host were good to 28%, and those over 0.1 eV had the right sign in 96% of pairs. Ten phonon energies were 37% too low, largely as they leave out the ions beyond the cell.", "light": "Missed. All 16 energies were too low, by 0.45 eV on average (17%; DD-r²SCAN's missed by 12% and HISS's by 11%) and by up to 1.3 in ZnO, though changes over 0.2 eV within a host all had the right sign. Ten widths in GaN were within 11% on average, but their order was unreliable.", "cross_sections": "Missed badly. 30 of 44 got a value. The 16 that release under three times their relaxation energy were off by a median factor of 10, and by up to 10⁵. The other 14 were off by a median factor of about 6,000, and by up to 10¹⁰ or more, nearly all too low, as were all 7 at attractive centres.", "barriers": "Missed. The cross-sections' own had a value for only 11, which missed by 0.02 eV on average, or as much as their size. Of the 16 classical barriers on the curves, 8 were under 0.1 eV, and the rest were 0.12 to 2.3 eV. So a high barrier or a small cross-section here doesn't show that the real capture is slow."}, "known_error": "A random sample, of 69 levels of 25 defects, was repeated in HSE06 in a cell about twice as large, at one k-point. In gaps over 2 eV the levels moved by 0.3% of the gap on average, the relaxation energies by 1.5% of their mean and the barriers by 5% of theirs. In narrower gaps those were 1.3%, 7% and 27%, the last mostly in a few cases. Cross-sections typically moved under twofold, but at worst by over 10⁵ (in Ge). By the later, fuller set of those repeats, about one in nine distances between the minima, and one in seven Huang–Rhys factors, moved by 10% or more. Searching 26 crossings in all coordinates changed their barriers by about 20% of their mean, and lowered 5 by over 0.1 eV. In a small cell, VASP's HSE06 repeated 172 sums of the two relaxation energies to 0.3% of their mean in the wider gaps, and to 0.5% in the narrower. In one more it ended in another electronic state, and was 55% higher. A barrier that rests on an extended curve is rough. Searching 47 defects again, with three times the random moves, found a state that was over 0.1 eV lower at 5 of their 154 stable charges (3%), all in oxides.", "definitions": "Q is the mass-weighted distance along the straight line from the higher charge's minimum (x = 0) to the lower's (x = 1). A charge's relaxation energy is its energy at the other's structure above its own minimum. Its phonon energy is from the cell's curvature along Q about that minimum, and its Huang–Rhys factor counts the phonons in its relaxation. A barrier on the curves is the least classical energy at which the two states meet, with the carrier at its band's edge. Tunnelling or a crossing off the line can make a real activation energy far lower, and a repulsive centre's field adds to it. Marcus's is (released − λ)²/4λ, for the mean relaxation energy λ, where the two are within twofold. A capture is inverted if it releases more than the final charge's relaxation energy. Light's energies are vertical ones, between the level and that band's edge. They're given where they lie in the gap and both charges keep the carrier on the defect, and don't show that it glows. A width is at half height, for a Gaussian. It takes one vibration along the line for all those in the cell, and so is narrower than they would give wherever soft and stiff ones both take part. A cross-section is for direct capture by many phonons alone, into one final structure, and is the coefficient over √(3kT/m), with the density-of-states mass. It leaves out capture through excited or hydrogen-like states, other vibrations, Auger capture and light, so a real one can be far larger. The carrier is taken to be in its band, though many oxides trap holes by themselves. A host's atom between the sites, with an empty site beside it, has sometimes just swung aside by about 1 Å, with its bonds whole. A small v is a vacancy.", "notes_with_values_in_HSE06_unless_they_name_another_method": ["Some of these results are doubtful; see the notes after them."], "band_gap_eV": {"HSE06": 2.86, "DD-r²SCAN": 3.99, "HISS": 4.05, "r²SCAN": 1.78}, "level_above_valence_band_eV": {"HSE06": 1.16, "DD-r²SCAN": 1.44, "HISS": 1.44, "r²SCAN": 0.52}, "distance_between_the_minima_u½Å": {"HSE06": 1.6, "DD-r²SCAN": 1.77, "HISS": 1.91, "r²SCAN": 1.4}, "longest_move_of_an_atom_Å": {"HSE06": 0.08, "DD-r²SCAN": 0.11, "HISS": 0.11, "r²SCAN": 0.07}, "part_of_each_relaxation_energy_from_ions_beyond_the_cell_eV": 0.28, "states": [{"charge": 2, "net_spin_μB": 0, "structure_in_HSE06": "One Os lies on a 6-fold site of Sn, with 6 O at 1.83 to 1.96 Å.", "relaxation_energy_eV": {"HSE06": 0.77, "DD-r²SCAN": 0.89, "HISS": 0.94, "r²SCAN": 0.67}, "phonon_energy_meV": {"HSE06": 40, "DD-r²SCAN": 41, "HISS": 40, "r²SCAN": 41}, "Huang_Rhys_factor": {"HSE06": 16.0, "DD-r²SCAN": 18.0, "HISS": 20.0, "r²SCAN": 13.0}}, {"charge": 1, "net_spin_μB": 1, "structure_in_HSE06": "One Os lies on a 6-fold site of Sn, with 6 O at 1.91 to 1.98 Å.", "relaxation_energy_eV": {"HSE06": 0.78, "DD-r²SCAN": 0.91, "HISS": 0.96, "r²SCAN": 0.69}, "phonon_energy_meV": {"HSE06": 41, "DD-r²SCAN": 42, "HISS": 40, "r²SCAN": 42}, "Huang_Rhys_factor": {"HSE06": 16.0, "DD-r²SCAN": 19.0, "HISS": 20.0, "r²SCAN": 13.0}}], "electron_capture": {"reaction": "Os_Sn(+2) + e⁻ → Os_Sn(+1)", "centre": "attractive", "energy_released_eV": {"HSE06": 1.7, "DD-r²SCAN": 2.55, "HISS": 2.61, "r²SCAN": 1.25}, "Marcus's_barrier_eV": {"HSE06": 0.27, "DD-r²SCAN": 0.76, "HISS": 0.72, "r²SCAN": 0.12}, "emitted_light_eV": {"HSE06": 0.92, "DD-r²SCAN": 1.64, "HISS": 1.65, "r²SCAN": 0.57}, "its_width_at_0_K_eV": {"HSE06": 0.49, "DD-r²SCAN": 0.51, "HISS": 0.53}, "absorbed_light_that_frees_the_carrier_eV": {"HSE06": 2.47, "DD-r²SCAN": 3.44, "HISS": 3.55}, "doubts_on_the_cross_section": "The coupling along the line is very weak, as it is where symmetry forbids it, so other vibrations, or a band just past the edge, may carry the capture. With the coupling at Os_Sn(+2) instead, HSE06 gives 2.5e-23 cm². An attractive centre often captures much faster through its hydrogen-like states.", "direct_multiphonon_cross_section_at_300_K_cm²": {"HSE06": 3.2e-20, "DD-r²SCAN": 3.4e-24, "HISS": 7.4e-24, "r²SCAN": 5.5e-19}, "its_range_among_the_hybrids_in_decades": 4.0, "in_HSE06": {"coupling_eV_per_u½Å": 0.0005, "coupling_taken_at": "Os_Sn(+1)", "Sommerfeld_factor_at_300_K": 14.0, "coefficient_at_300_K_cm³_per_s": 7.7e-13, "cross_section_cm²": {"150 K": 2.4e-20, "450 K": 5.7e-20}, "its_activation_energy_near_300_K_eV": 0.03}}, "hole_capture": {"reaction": "Os_Sn(+1) + h⁺ → Os_Sn(+2)", "centre": "repulsive", "energy_released_eV": {"HSE06": 1.16, "DD-r²SCAN": 1.44, "HISS": 1.44, "r²SCAN": 0.52}, "barrier_on_the_curves_eV": {"HSE06": 0.05, "HISS": 0.07, "r²SCAN": 0.01}, "Marcus's_barrier_eV": {"HSE06": 0.05, "DD-r²SCAN": 0.08, "HISS": 0.06, "r²SCAN": 0.01}, "emitted_light_eV": {"HSE06": 0.39, "DD-r²SCAN": 0.55, "HISS": 0.5}, "absorbed_light_that_frees_the_carrier_eV": {"HSE06": 1.95, "DD-r²SCAN": 2.35, "HISS": 2.4, "r²SCAN": 1.21}, "doubts_on_the_cross_section": "The coupling along the line is very weak, as it is where symmetry forbids it, so other vibrations, or a band just past the edge, may carry the capture.", "direct_multiphonon_cross_section_at_300_K_cm²": {"HSE06": 6.5e-24, "DD-r²SCAN": 2.7e-24, "HISS": 5.1e-24, "r²SCAN": 1.1e-23}, "its_range_among_the_hybrids_in_decades": 0.4, "in_HSE06": {"coupling_eV_per_u½Å": 0.0001, "coupling_taken_at": "Os_Sn(+2)", "Sommerfeld_factor_at_300_K": 0.00067, "coefficient_at_300_K_cm³_per_s": 6.5e-17, "cross_section_cm²": {"150 K": "under 1e-24", "450 K": 2.2e-23}, "its_activation_energy_near_300_K_eV": 0.08}}, "agreement_between_methods": {"the_level_lies": {"in the gap's lower half": "HSE06, DD-r²SCAN, HISS and r²SCAN"}, "the_lower_barrier_on_the_curves_is": {"the hole's": "HSE06, DD-r²SCAN, HISS and r²SCAN"}, "the_electron's_capture_is": {"inverted": "HSE06, DD-r²SCAN, HISS and r²SCAN"}, "the_hole's_capture_is": {"inverted": "HSE06, DD-r²SCAN and HISS", "not inverted": "r²SCAN"}, "range_of_λ_among_the_hybrids_as_percent_of_its_mean": 20}, "atoms_in_HSE06": {"orbital_that_takes_the_carrier": "By Löwdin's projections at x = 0.5 and one k-point, which can make like atoms differ, it has 53% on Os1 (mostly d), 6% on O3 (mostly p), 6% on O5 (mostly p), 6% on O4 (mostly p), 6% on O6 (mostly p) and 5% on O1 (mostly p), and 1% on the half of the atoms that is furthest from the defect.", "bonds_and_near_distances_that_change_most_Å_from_+2_to_+1": ["Sn1–O1 2.287 → 2.179", "Sn2–O2 2.287 → 2.179", "Sn4–O1 2.286 → 2.179", "Sn3–O2 2.286 → 2.179", "O1–Os1 1.829 → 1.909", "O2–Os1 1.829 → 1.909"], "columns": "atom | place at x = 0, in Å from the defect's middle | move to x = 1, in Å | moments at x = 0 and 1, in μB | Bader charges likewise", "nearest_atoms": ["Os1 | 0.00 0.00 0.00 | 0.00 0.00 0.00 | 0.00 0.69 | 2.67 2.44", "O1 | -1.29 -1.29 0.00 | -0.06 -0.06 0.00 | 0.00 0.02 | -1.07 -1.16", "O2 | 1.29 1.29 0.00 | 0.06 0.06 0.00 | 0.00 0.02 | -1.07 -1.16", "O3 | -0.88 0.87 -1.51 | -0.01 0.01 -0.02 | 0.00 0.05 | -1.15 -1.19", "O4 | 0.88 -0.87 -1.51 | 0.01 -0.01 -0.02 | 0.00 0.05 | -1.15 -1.19", "O5 | 0.88 -0.87 1.51 | 0.01 -0.01 0.02 | 0.00 0.05 | -1.15 -1.19", "O6 | -0.88 0.88 1.51 | -0.01 0.01 0.02 | 0.00 0.05 | -1.15 -1.19", "Sn1 | -2.41 -2.41 -1.65 | 0.03 0.04 0.03 | 0.00 0.01 | 2.62 2.63", "Sn2 | 2.41 2.41 -1.65 | -0.03 -0.04 0.03 | 0.00 0.01 | 2.62 2.63", "Sn3 | 2.41 2.41 1.65 | -0.03 -0.04 -0.03 | 0.00 0.01 | 2.62 2.63", "Sn4 | -2.41 -2.41 1.65 | 0.03 0.04 -0.03 | 0.00 0.01 | 2.62 2.63"]}, "curves_in_HSE06": {"columns": "x | Q in u½Å | the cell's energy in eV above its own minimum, of Os_Sn(+2) | of Os_Sn(+1). Brackets mark a point that the curve leaves out, as one charge's electrons are changing their state there or before it, and a dash one that wasn't obtained.", "points": ["-2.18 | -3.49 | 2.621 | –", "-1.63 | -2.61 | 1.414 | (3.339)", "-1.09 | -1.74 | 0.609 | 2.260", "-0.53 | -0.85 | 0.143 | 1.202", "0.00 | 0.00 | 0.000 | 0.502", "0.25 | 0.40 | 0.031 | 0.280", "0.50 | 0.80 | 0.123 | 0.124", "0.75 | 1.20 | 0.276 | 0.031", "1.00 | 1.60 | 0.489 | 0.000", "1.53 | 2.45 | 1.148 | 0.146", "2.07 | 3.32 | 2.110 | 0.610", "2.61 | 4.17 | 3.359 | 1.413", "3.16 | 5.05 | (4.860) | 2.616"]}, "host_crystal": {"primitive_cell_Å": ["0.0000 0.0000 3.2007", "4.7596 0.0000 0.0000", "0.0000 4.7596 0.0000"], "supercell_matrix": [[-2, 2, -1], [2, -1, -2], [-2, -2, 1]], "nearest_image_Å": 12.4, "means_over_directions_in_r²SCAN": {"optical_permittivity": 4.12, "static_permittivity": 11.2, "mean_longitudinal_optical_phonon_meV": 79}, "masses_of_one_band_and_valley_in_HSE06": {"electron": {"density_of_states": 0.23, "harmonic_mean": 0.23}, "hole": {"density_of_states": 1.4, "harmonic_mean": 1.4}}}, "notes_on_the_results": {"notes_with_values_in_HSE06_unless_they_name_another_method": ["At the other charge's structure Os_Sn(+2) has a lower electronic state than the one whose values are given: by 0.16 eV in DD-r²SCAN (net spin 2 μB) and 0.08 eV in HISS (net spin 2 μB).", "This Os_Sn(+1) lies 0.21 eV above the lowest that was found at that charge, which has a net spin of 3 μB against this one's 1. The level between the two charges' lowest states is at 0.95 eV from the valence band's edge.", "At its own structure Os_Sn(+1) has a lower electronic state than the one whose values are given: by 0.06 eV in HSE06 (net spin 3 μB), 0.29 eV in DD-r²SCAN (net spin 3 μB) and 0.25 eV in HISS (net spin 3 μB).", "One carrier changes the net spin by only 1 μB, so no single capture joins the two charges' lowest states."]}, "run_times": ["HSE06 relaxation and search for lower electronic states in our DFT code, 4 runs (120 atoms): 28 to 61 s each on one H100.", "HSE06 in our DFT code: both charges' relaxations, the points of both curves, and the searches for lower electronic states (120 atoms): 230 s on one H100.", "HSE06 relaxation of the perfect supercell, and band edges in the primitive cell, in our DFT code (120 atoms): 16 s on one H200.", "HSE06 electron–phonon couplings with the band edges in our DFT code (120 atoms): 115 s on one H100.", "DD-r²SCAN in our DFT code: both charges' relaxations, the points of both curves, and the searches for lower electronic states (120 atoms): 337 s on one H100.", "DD-r²SCAN relaxation of the perfect supercell, and band edges in the primitive cell, in our DFT code (120 atoms): 12 s on one H200.", "HISS in our DFT code: both charges' relaxations, the points of both curves, and the searches for lower electronic states (120 atoms): 296 s on one H100.", "HISS relaxation of the perfect supercell, and band edges in the primitive cell, in our DFT code (120 atoms): 22 s on one H200.", "r²SCAN in our DFT code: both charges' relaxations, the points of both curves, and the searches for lower electronic states (120 atoms): 1,251 s on 32 vCPUs (AMD EPYC 9755).", "r²SCAN relaxation of the perfect supercell, and band edges in the primitive cell, in our DFT code (120 atoms): 14 s on 32 vCPUs (Intel Xeon)."]}